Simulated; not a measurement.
{"material": "amorphous SiO₂/largely crystalline HfO₂ with an oxide layer of 50% Na and 50% Ti", "family": "dipole layers between amorphous silica and largely crystalline hafnia", "design": {"dopant": "Ti", "codopant": "Na", "share": 50}, "added_cations_1e14_per_cm2": {"Na": 3.63, "Ti": 3.63}, "method": "Learned potentials made this structure. NEP89 quenched the two films, and PET-MAD relaxed them, and then, with every mass set to 25 u, melted the middle of the stack at 5000 K, held it at 3200 K for 4.5 ps, cooled it to 1400 K in 9 ps and then to 100 K, and relaxed it. r²SCAN at 500 eV (PAW, Γ point, dipole correction) then relaxed it for up to 12 steps, towards 0.12 eV/Å. Atoms tagged 0 stayed where the potentials put them, and those tagged 2 moved as one body. The undoped stacks' and crystalline oxides' values were calculated beforehand in the DFT code, with the same PAW files. A threshold shift is the vacuum step of a blank, which is the same stack with a layer of HfO₂, less this stack's.", "check_against_measurements": "This method missed its check: for six elements, differences between mean shifts were 0.32 V off, where 0.25 was allowed and predicting no change gives 0.44. That supports a large change's direction, and not its size. The other quantities are unchecked. No measured shift was compared for Na. Measured with Ti alone, in other stacks: about +0.25 V for 1 nm of its oxide (Maeng et al., Applied Physics Letters 96, 082905, 2010).", "limits": "There is no silicon channel, gate metal or fixed charge, and the layer was put at the interface by hand. The potentials have no explicit long-range electrostatics. PET-MAD's energies favour large dipoles more than r²SCAN's do, so it probably exaggerates differences between layers. The slab's free faces can set its gap. The melt's height is fixed by an assumed volume for each oxide, which the added thickness mostly repeats.", "note": "This is one small glass. Its step scatters from glass to glass by 0.6 to 1.2 V, depending on the layer, so only the mean of many is a prediction. A state's shares are as the DFT code divides it among the atoms, and another division would give other shares.", "zero_of_the_shifts": "The blank only adds HfO₂ to HfO₂, which should shift nothing, yet its vacuum step lies 0.26 ± 0.05 V from that of the stack with no layer, for an unknown cause. So the zero of these shifts is unsure by about that much, and those from the blank were mostly more negative than the measured ones.", "threshold_shift_of_all_cells_V": {"mean": -0.97, "standard_error": 0.075, "cells": 127, "mean_from_the_stack_with_no_layer": -0.704}, "r2SCAN": {"vacuum_step_hafnia_less_silica_eV": 0.468, "slab_gap_eV": 3.016, "highest_filled_state_shares": {"Si": 0.0, "O": 0.95, "Hf": 0.05, "Ti": 0.0, "Na": 0.0}, "lowest_empty_state_shares": {"Si": 0.01, "O": 0.22, "Hf": 0.01, "Ti": 0.76, "Na": 0.0}, "threshold_shift_V": -2.381, "largest_force_left_eV_per_angstrom": 0.116, "dopants": {"Na": {"effective_coordination_number": 4.2, "oxygen_bond_angstrom": 2.366, "share_of_its_oxygens_on_Si": 0.82, "share_of_its_oxygens_on_Hf": 0.18}, "Ti": {"effective_coordination_number": 4.18, "oxygen_bond_angstrom": 1.848, "share_of_its_oxygens_on_Si": 0.62, "share_of_its_oxygens_on_Hf": 0.38}}, "Si_O_Si_bridges": 41, "oxygens_on_one_Si": 14, "O_O_bonds": 0}, "structure_from_the_learned_potentials": {"cell_angstrom": [10.5, 10.5, 28.0], "elements": "Si Si O O O O Si Si O Si Si Si O O Si O O O O O Si Si Si O Si Si O O Si Si O Si O O O O O Si Si O O O O O O O O O O O Si O Si O O O Si O O O Si O O O O O O O O Si Si O O O O O O O O Hf Hf O Hf Hf O O Hf O O Hf Hf O O O Hf O O O O O O O Hf O O Hf Hf Hf Hf O O Hf Hf O O O Hf Hf O O O O O O Hf O O Hf Hf O O O O Hf O O Hf O O O Hf O Hf O Ti Na O Ti O O O Ti O O Ti Na O O O Na O Na", "tags": "010100010111011111010101011000001110111100011011101101011010000110011010122222112222222112211212121211111112222112212221112122121212211111221111111111111111111111", "positions_angstrom": [[0.085, 1.847, 6.13], [1.053, 8.166, 9.25], [5.733, 1.923, 8.792], [3.663, 3.38, 9.746], [9.48, 2.924, 5.499], [9.494, 8.159, 6.07], [8.336, 3.964, 6.125], [8.872, 2.699, 13.853], [6.788, 7.422, 5.84], [3.712, 2.491, 11.165], [8.52, 0.25, 10.335], [1.403, 8.968, 12.232], [6.843, 3.628, 5.551], [2.721, 8.483, 13.02], [5.877, 7.6, 10.756], [0.068, 8.198, 12.636], [5.354, 6.318, 11.562], [9.999, 0.12, 10.941], [8.656, 5.58, 6.021], [9.158, 3.706, 12.529], [0.212, 9.227, 6.421], [2.08, 4.625, 12.745], [4.4, 2.756, 8.397], [0.596, 2.296, 11.484], [8.275, 7.118, 6.502], [8.591, 7.849, 9.519], [1.629, 8.918, 10.563], [4.267, 8.167, 5.058], [3.259, 9.254, 5.809], [3.869, 7.798, 8.177], [1.657, 8.867, 5.697], [5.261, 3.991, 5.812], [0.075, 7.915, 17.358], [7.464, 7.254, 10.513], [4.816, 7.318, 14.054], [4.216, 2.88, 5.187], [5.806, 8.943, 11.648], [6.868, 9.7, 12.67], [4.677, 6.089, 13.024], [3.326, 1.017, 10.823], [1.594, 2.156, 5.581], [10.28, 0.24, 5.934], [2.362, 7.375, 8.605], [4.92, 7.951, 9.446], [9.454, 2.933, 15.307], [8.092, 7.309, 8.122], [8.492, 1.576, 9.391], [1.312, 0.036, 12.719], [9.759, 3.754, 9.822], [3.715, 9.208, 7.379], [10.304, 3.711, 11.369], [8.319, 9.447, 9.422], [5.203, 6.975, 5.738], [5.229, 2.592, 11.883], [8.313, 3.641, 7.706], [9.472, 1.272, 13.303], [0.105, 0.939, 12.226], [0.012, 2.103, 7.731], [10.16, 7.416, 9.689], [4.516, 6.73, 7.177], [3.172, 1.799, 5.858], [5.078, 5.465, 5.112], [3.427, 1.845, 7.469], [3.11, 5.857, 12.692], [0.888, 4.865, 11.649], [3.462, 0.288, 5.301], [4.916, 3.97, 7.424], [7.876, 8.695, 13.386], [5.974, 0.027, 13.758], [9.313, 2.744, 8.6], [1.546, 5.7, 15.419], [0.502, 9.185, 8.039], [0.405, 9.686, 19.051], [4.292, 4.352, 21.129], [1.816, 2.597, 22.886], [4.624, 6.102, 22.94], [9.874, 2.594, 22.941], [1.816, 6.099, 22.887], [7.244, 2.669, 13.912], [9.36, 6.271, 17.375], [3.182, 9.599, 21.414], [7.064, 9.6, 22.885], [5.77, 7.848, 22.515], [0.518, 4.344, 22.516], [4.292, 0.85, 21.13], [1.764, 7.849, 20.928], [0.517, 7.845, 22.515], [8.032, 7.93, 17.318], [8.132, 0.854, 17.236], [0.52, 0.845, 22.516], [8.432, 9.598, 21.413], [9.05, 6.666, 15.271], [2.814, 7.867, 17.387], [9.544, 0.846, 21.128], [4.13, 2.68, 17.545], [7.015, 7.845, 20.928], [3.087, 0.871, 17.373], [1.816, 9.597, 22.886], [8.13, 6.134, 19.211], [7.066, 6.1, 22.888], [0.378, 2.824, 18.644], [2.884, 9.616, 19.293], [6.867, 4.346, 18.75], [5.43, 4.379, 17.205], [4.514, 2.217, 15.063], [1.417, 7.874, 18.853], [1.496, 4.472, 18.817], [3.181, 6.101, 21.414], [5.767, 0.848, 22.516], [4.624, 9.598, 22.94], [7.062, 2.597, 22.885], [4.092, 9.459, 17.666], [9.491, 9.644, 17.48], [9.875, 6.096, 22.938], [1.764, 4.348, 20.93], [0.65, 5.226, 16.681], [8.431, 2.595, 21.414], [8.432, 6.096, 21.413], [4.622, 2.601, 22.942], [8.182, 9.635, 19.256], [2.91, 2.596, 19.28], [1.225, 7.224, 14.851], [9.542, 4.344, 21.13], [8.151, 2.545, 19.221], [3.182, 2.6, 21.413], [7.014, 0.847, 20.929], [0.181, 0.847, 17.206], [5.767, 4.349, 22.517], [9.345, 2.477, 17.292], [7.012, 4.35, 20.93], [5.612, 9.603, 19.029], [1.764, 0.85, 20.929], [9.543, 7.847, 21.126], [6.735, 7.808, 18.825], [5.317, 7.756, 17.212], [2.912, 6.098, 19.259], [6.862, 0.772, 18.804], [3.704, 9.505, 15.445], [4.293, 7.85, 21.127], [9.874, 9.596, 22.94], [1.534, 0.914, 18.752], [0.298, 6.072, 19.043], [4.16, 6.041, 17.598], [5.642, 2.442, 18.816], [9.599, 8.089, 14.303], [6.79, 3.118, 10.313], [7.449, 0.31, 11.541], [4.893, 0.399, 15.169], [3.171, 6.042, 15.609], [5.588, 0.374, 16.795], [2.927, 4.259, 17.398], [3.077, 7.873, 14.696], [8.383, 4.374, 17.372], [1.441, 4.571, 14.229], [5.52, 3.012, 13.646], [5.12, 0.055, 9.919], [2.899, 3.282, 12.369], [5.634, 6.051, 19.064], [9.645, 9.424, 15.413], [1.649, 0.798, 9.436], [5.365, 4.789, 13.7], [6.773, 7.536, 15.341]]}, "structure_after_r2SCAN": {"cell_angstrom": [10.5, 10.5, 28.0], "elements": "Si Si O O O O Si Si O Si Si Si O O Si O O O O O Si Si Si O Si Si O O Si Si O Si O O O O O Si Si O O O O O O O O O O O Si O Si O O O Si O O O Si O O O O O O O O Si Si O O O O O O O O Hf Hf O Hf Hf O O Hf O O Hf Hf O O O Hf O O O O O O O Hf O O Hf Hf Hf Hf O O Hf Hf O O O Hf Hf O O O O O O Hf O O Hf Hf O O O O Hf O O Hf O O O Hf O Hf O Ti Na O Ti O O O Ti O O Ti Na O O O Na O Na", "tags": "010100010111011111010101011000001110111100011011101101011010000110011010122222112222222112211212121211111112222112212221112122121212211111221111111111111111111111", "positions_angstrom": [[0.085, 1.847, 6.13], [1.071, 8.188, 9.237], [5.733, 1.923, 8.792], [3.646, 3.425, 9.694], [9.48, 2.924, 5.499], [9.494, 8.159, 6.07], [8.336, 3.964, 6.125], [8.9, 2.878, 13.692], [6.788, 7.422, 5.84], [3.754, 2.578, 11.127], [8.57, 0.281, 10.262], [1.404, 9.083, 12.131], [6.843, 3.628, 5.551], [2.699, 8.58, 12.92], [5.916, 7.672, 10.703], [0.038, 8.319, 12.414], [5.402, 6.403, 11.509], [10.065, 0.257, 10.829], [8.656, 5.58, 6.021], [9.204, 3.882, 12.386], [0.212, 9.227, 6.421], [2.114, 4.748, 12.563], [4.4, 2.756, 8.397], [0.658, 2.415, 11.419], [8.275, 7.118, 6.502], [8.639, 7.874, 9.497], [1.671, 9.033, 10.472], [4.267, 8.167, 5.058], [3.259, 9.254, 5.809], [3.869, 7.798, 8.177], [1.657, 8.867, 5.697], [5.261, 3.991, 5.812], [0.035, 8.083, 17.066], [7.504, 7.328, 10.501], [4.764, 7.511, 13.936], [4.216, 2.88, 5.187], [5.797, 9.04, 11.545], [6.885, 9.771, 12.551], [4.654, 6.256, 12.945], [3.383, 1.088, 10.831], [1.594, 2.156, 5.581], [10.28, 0.24, 5.934], [2.362, 7.375, 8.605], [4.951, 7.986, 9.396], [9.531, 3.157, 15.102], [8.092, 7.309, 8.122], [8.449, 1.606, 9.338], [1.31, 0.142, 12.647], [9.774, 3.803, 9.741], [3.715, 9.208, 7.379], [10.364, 3.823, 11.256], [8.413, 9.474, 9.354], [5.203, 6.975, 5.738], [5.283, 2.765, 11.777], [8.313, 3.641, 7.706], [9.456, 1.428, 13.158], [0.128, 1.065, 12.142], [0.012, 2.103, 7.731], [10.197, 7.409, 9.666], [4.516, 6.73, 7.177], [3.172, 1.799, 5.858], [5.078, 5.465, 5.112], [3.427, 1.845, 7.469], [3.13, 5.977, 12.484], [0.972, 4.972, 11.413], [3.462, 0.288, 5.301], [4.916, 3.97, 7.424], [7.855, 8.713, 13.218], [6.047, 0.176, 13.606], [9.313, 2.744, 8.6], [1.488, 5.831, 15.176], [0.502, 9.185, 8.039], [0.376, 9.869, 18.731], [4.25, 4.553, 20.797], [1.773, 2.797, 22.554], [4.582, 6.302, 22.608], [9.832, 2.795, 22.609], [1.773, 6.3, 22.555], [7.278, 2.852, 13.771], [9.319, 6.443, 17.127], [3.139, 9.799, 21.081], [7.022, 9.801, 22.553], [5.727, 8.048, 22.183], [0.476, 4.545, 22.184], [4.25, 1.05, 20.797], [1.722, 8.05, 20.596], [0.475, 8.046, 22.183], [7.995, 8.11, 17.002], [8.109, 1.041, 16.916], [0.478, 1.046, 22.184], [8.39, 9.798, 21.081], [9.033, 6.732, 15.026], [2.759, 8.083, 16.933], [9.502, 1.047, 20.796], [4.105, 2.865, 17.25], [6.972, 8.046, 20.596], [3.061, 1.064, 17.069], [1.773, 9.798, 22.554], [8.089, 6.334, 18.896], [7.024, 6.301, 22.556], [0.363, 3.0, 18.377], [2.842, 9.77, 18.952], [6.829, 4.526, 18.437], [5.412, 4.566, 16.885], [4.509, 2.409, 14.847], [1.395, 8.059, 18.516], [1.465, 4.666, 18.505], [3.138, 6.302, 21.082], [5.725, 1.048, 22.184], [4.581, 9.799, 22.608], [7.02, 2.798, 22.553], [4.069, 9.658, 17.37], [9.463, 9.828, 17.18], [9.833, 6.296, 22.606], [1.722, 4.549, 20.598], [0.628, 5.369, 16.457], [8.389, 2.796, 21.082], [8.389, 6.297, 21.081], [4.579, 2.802, 22.609], [8.141, 9.82, 18.921], [2.887, 2.792, 18.957], [1.155, 7.356, 14.642], [9.5, 4.544, 20.797], [8.122, 2.729, 18.9], [3.139, 2.801, 21.081], [6.972, 1.048, 20.597], [0.153, 1.033, 16.902], [5.724, 4.55, 22.185], [9.324, 2.657, 17.06], [6.97, 4.55, 20.598], [5.573, 9.794, 18.736], [1.722, 1.051, 20.596], [9.5, 8.048, 20.794], [6.7, 8.008, 18.509], [5.274, 7.952, 16.912], [2.873, 6.333, 18.901], [6.825, 0.956, 18.485], [3.684, 9.753, 15.186], [4.251, 8.051, 20.795], [9.832, 9.796, 22.608], [1.502, 1.104, 18.433], [0.264, 6.262, 18.768], [4.159, 6.209, 17.297], [5.623, 2.642, 18.508], [9.599, 8.163, 14.098], [6.836, 3.213, 10.218], [7.494, 0.354, 11.444], [4.893, 0.583, 14.931], [3.118, 6.164, 15.321], [5.572, 0.589, 16.56], [2.914, 4.443, 17.092], [3.017, 8.039, 14.638], [8.347, 4.555, 17.085], [1.387, 4.701, 13.999], [5.556, 3.232, 13.531], [5.123, 0.087, 9.913], [2.94, 3.388, 12.303], [5.6, 6.236, 18.752], [9.642, 9.558, 15.121], [1.7, 0.824, 9.451], [5.367, 4.994, 13.663], [6.778, 7.602, 15.088]]}, "run_times": ["melt and quench of 2 cells with the learned potential PET-MAD, 64 runs (162 atoms): 1,758 to 5,861 s each on 4 vCPUs (AMD EPYC, Intel Xeon).", "r²SCAN relaxation, 127 runs (162 atoms): 90 to 885 s each on 16 vCPUs (AMD EPYC, Intel Xeon).", "HSE06 single point, 4 runs (162 atoms): 445 to 780 s each on 16 vCPUs (AMD EPYC, Intel Xeon)."]}